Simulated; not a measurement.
{"formula": "InTi5Se8", "space_group": "C2/m", "property": "orbital make-up of the electronic states", "method": {"name": "r²SCAN, with Löwdin's projections of the states", "program": "our DFT code", "known_error": "In our tests on 61 crystals, our DFT code and VASP agreed within 0.05 eV on a centre and 1 point on a share nine times in ten, but another choice of orbitals often changes a share by 10 to 60% of itself, and typically moves a centre by 0.1 eV, or by 0.3 for an early metal's d and 0.7 for a metal's p."}, "notes": ["Our DFT code projects the states on free atoms' orbitals, made orthogonal by Löwdin's method, and our own script averages over energy, so counts and shares are approximate.", "A shell's centre is the mean energy of the middle 80% of its filled states, over all its element's atoms, and its marks are the means around their 10% and 90% points. Its count includes its share of the bonds, so a formally empty shell has one too.", "Energies are from the Fermi level, and states are counted down to −17 eV. A shell may have gaps between its marks, so its centre is a mean and needn't be a level. Weight in a distant band can pull a mark far out, and the centre too.", "Densities of states are of both spins, and are converged to about 5%, except beside narrow peaks and in dips. Those at the Fermi level are averaged over about 0.1 eV, so beside a steep edge they take in its tail.", "The rest of the states lies in shells that aren't named, such as most elements' outer s, or in no orbital, as between the atoms. Most metals' empty p shells aren't projected on, so their neighbours' counts and shares take in part of that weight.", "These states are calculated without spin–orbit coupling, which would split In 5p and Se 4p.", "The remaining notes are on the crystal's structure and ground state.", "Without a U, r²SCAN can turn an insulating sulfide or selenide with moments into a metal, as r²SCAN did GaV₄S₈ in our tests, though most such metals had no gap in HSE06 either.", "r²SCAN can give a metal moments that are too large, or that the real one lacks, and can choose the wrong order."], "caution": "The crystal's structure or ground state is in some doubt; see the notes after the results.", "values": {"filled_shells": {"In 5s": {"electrons_per_atom": 1.8, "centre_eV": -4.3, "lower_mark_eV": -6.5, "upper_mark_eV": -2.3}, "In 5p": {"electrons_per_atom": 0.9, "centre_eV": null, "lower_mark_eV": null, "upper_mark_eV": -1.6}, "Ti 3d": {"electrons_per_atom": 2.8, "centre_eV": -2.65, "lower_mark_eV": -6.9, "upper_mark_eV": -0.3}, "Se 4p": {"electrons_per_atom": 4.6, "centre_eV": -3.77, "lower_mark_eV": -5.6, "upper_mark_eV": -2.2}}, "states_at_the_fermi_level_per_eV_per_atom": 0.36, "mean_states_per_eV_per_atom_in_ranges_from_the_fermi_level": {"−1.5 to 0 eV": 0.27, "−0.3 to 0 eV": 0.42, "0 to 0.3 eV": 0.62, "0 to 1.5 eV": 0.94}, "shares_at_the_fermi_level_percent": {"Ti 3d": 83, "Se 4p": 10, "In 5p": 3, "the rest": 4}, "states_at_the_fermi_level_per_eV_per_atom_of_its_element": {"In 5s": 0.013, "In 5p": 0.15, "Ti 3d": 0.84, "Se 4p": 0.06}}, "structure": {"cell": {"a": 18.861, "b": 3.616, "c": 9.157, "beta": 103.98}, "sites": [["In", "2a", 0, 0, 0], ["Ti", "2d", 0, 0.5, 0.5], ["Ti", "4i", 0.1503, 0, 0.4886], ["Ti", "4i", 0.2094, 0, 0.8522], ["Se", "4i", 0.0733, 0, 0.6745], ["Se", "4i", 0.2609, 0, 0.3425], ["Se", "4i", 0.3394, 0, 1.0019], ["Se", "4i", 0.4147, 0, 0.6846]], "relaxed_in": "r²SCAN", "starting_structure": "a calculated one, made by putting other elements into a structure from the Materials Project or the Crystallography Open Database and relaxing it with the learned potential PET-OMat"}, "ground_state": {"method": "r²SCAN", "program": "our DFT code", "energy_above_hull_meV_per_atom": 11, "magnetic_order": "ferromagnetic", "kind_of_order_is_decided_in_this_method": false}, "notes_on_the_results": {"notes": ["Part of In 5p lies far down, among the s bands, which pull its lower mark down to −13.9 eV, and can pull its centre too, which comes out at −5.83 eV, so neither is given as a value.", "Within 1.5 eV of the Fermi level the density of states, per eV and atom and averaged over about 0.1 eV, is highest (1.21) at +1.10 eV. Within 1.5 eV of the Fermi level it is lowest (0.074) at −1.20 eV.", "The remaining notes are on the crystal's structure and ground state.", "The magnetic order is undecided, since the lowest states are too close to rank with confidence."]}, "run_times": {"this_property": ["Our DFT code, r²SCAN single point with density of states (14 atoms, 400 k-points, 2,888-point k-mesh for the density of states, spin-polarised): 4.8 min on 16 vCPUs (AMD EPYC)."]}}